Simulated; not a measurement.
{"formula": "Cs6InAs3", "space_group": "P2_1/m", "property": "relaxed structure and formation energy", "method": {"name": "r²SCAN+rVV10", "program": "dft", "known_error": "On compounds with a large volume per atom in our tests, it missed measured formation enthalpies by 0.06 eV per atom and volumes by 1.7% on average. Its competing phases and elements may have used one too. Put on one zero, their energies agreed within 0.13 meV per atom in nine of ten, but about one magnetic run in fifty ended in another state."}, "notes": ["A learned potential took the relaxation's first steps, and DFT finished it. No distortion of lower symmetry was looked for, except any that an order of spins or orbitals brings, so the crystal may be unstable against one.", "The hull is built from a list of measured and predicted phases of these elements, in the same method. Most of those were relaxed by a learned potential and then loosely by DFT, which in a few left the potential's cell as it was.", "A label such as Cs1 counts that element's sites, in the structure's order.", "The formation energy is relative to bcc Cs, fcc In and grey As.", "Our list of phases has no other structure of this formula, so none was compared.", "The gap in r²SCAN+rVV10 is typically 20 to 30% too narrow, by our tests."], "structure": {"cell": {"a": 10.403, "b": 6.306, "c": 12.141, "beta": 101.38}, "sites": [["Cs", "2e", 0.0389, 0.25, 0.0748], ["Cs", "2e", 0.055, 0.25, 0.4529], ["Cs", "2e", 0.3718, 0.25, 0.985], ["Cs", "2e", 0.3852, 0.25, 0.3261], ["Cs", "2e", 0.4055, 0.25, 0.6374], ["Cs", "2e", 0.7443, 0.25, 0.2163], ["In", "2e", 0.8285, 0.25, 0.7225], ["As", "2e", 0.0824, 0.25, 0.7712], ["As", "2e", 0.6872, 0.25, 0.8808], ["As", "2e", 0.71, 0.25, 0.5119]], "relaxed_in": "r²SCAN+rVV10", "before_relaxation": {"source": "a measured one from the Crystallography Open Database", "space_group": "P2_1/m", "cell": {"a": 10.469, "b": 6.356, "c": 12.208, "beta": 101.27}, "sites": [["Cs", "2e", 0.0374, 0.25, 0.0734], ["Cs", "2e", 0.056, 0.25, 0.4561], ["Cs", "2e", 0.37, 0.25, 0.9836], ["Cs", "2e", 0.3845, 0.25, 0.3261], ["Cs", "2e", 0.4077, 0.25, 0.6369], ["Cs", "2e", 0.7473, 0.25, 0.2186], ["In", "2e", 0.8281, 0.25, 0.7226], ["As", "2e", 0.0799, 0.25, 0.7712], ["As", "2e", 0.6856, 0.25, 0.8792], ["As", "2e", 0.71, 0.25, 0.5131]]}}, "values": {"formation_energy_eV_per_atom": -0.614, "energy_above_hull_meV_per_atom": 0, "cohesive_energy_eV_per_atom": 2.26, "band_gap_eV": 1.15, "gap_is_direct": false, "least_direct_gap_eV": 1.17, "density_g_per_cm3": 4.84, "volume_Å3_per_atom": 39.04, "magnetic_order": "none", "dimensions_of_bonding": 3, "is_polar": false, "nearest_neighbours_Å": {"In–As": 2.59, "Cs–As": 3.57, "Cs–Cs": 3.62}, "neighbours": {"Cs1": "6 Cs at 3.65 to 4.56 Å, 6 As at 3.80 to 4.21 Å and 3 In (2 at 4.07 and 1 at 4.40 Å) [distorted CsAs₆ trigonal prism]", "Cs2": "6 Cs (5 at 3.62 to 4.03 and 1 at 4.56 Å), 6 As at 3.80 to 4.22 Å and 3 In (2 at 4.12 and 1 at 4.39 Å) [distorted CsAs₆ trigonal prism]", "Cs3": "4 As (1 at 3.57, 2 at 3.66 and 1 at 3.74 Å) and 1 Cs at 3.83 Å [CsAs₄, with angles of 98, 113, 115 and 119°]", "Cs4": "5 As (1 at 3.67, 2 at 3.94 and 2 at 4.01 Å), 7 Cs at 3.74 to 4.24 Å and 2 In at 3.84 Å", "Cs5": "5 As at 3.72 to 4.01 Å and 4 Cs (1 at 3.74, 2 at 3.81 and 1 at 3.88 Å) [distorted CsAs₅ trigonal bipyramid]", "Cs6": "4 As (2 at 3.62, 1 at 3.68 and 1 at 4.00 Å) and 2 Cs at 3.80 and 3.88 Å [CsAs₄, with angles of 91, 96, 121 and 166°]", "In": "3 As (1 at 2.59, 1 at 2.61 and 1 at 2.64 Å) and 6 Cs (2 at 3.84, 2 at 4.07 and 2 at 4.12 Å) [InAs₃ trigonal plane]", "As1, As2 and As3": "1 In at 2.59 to 2.64 Å and 10 Cs at 3.57 to 4.22 Å"}, "lowest_mixture_of_other_formulas": [{"formula": "Cs3InAs2", "space_group": "Ibam", "share_of_atoms": 0.6, "formation_energy_eV_per_atom": -0.626, "structure_is_from": "OQMD"}, {"formula": "Cs3As", "space_group": "P6_3cm", "share_of_atoms": 0.4, "formation_energy_eV_per_atom": -0.464, "structure_is_from": "the Materials Project"}], "energy_above_that_mixture_meV_per_atom": -53}, "measured": ["Measured at an unlisted temperature: a = 10.469 Å, b = 6.356 Å, c = 12.208 Å and β = 101.27° (Blase et al., Zeitschrift für Kristallographie 195, 117, 1991; COD 8104465). The relaxed volume is 2.0% smaller. In the measured cell, the relaxed fractional coordinates put every atom within 0.04 Å of its measured place.", "Measured: volume 39.83 Å³/atom (diffraction)."], "notes_on_the_results": {"notes": ["The relaxed crystal is itself among the listed phases, one from the Materials Project, and the Materials Project or the COD lists a sample in its space group.", "No moments survive from a start with parallel spins.", "The band gap is indirect, from the zone-boundary point k = (0.5, 0, 0) to Γ. The least direct gap lies at Γ. Here k is in the reciprocal axes of the conventional cell."]}, "run_times": {"relaxation_and_ground_state": ["r²SCAN+rVV10 single point (20 atoms, 12 k-points, spin-polarised): 14 s on 16 vCPUs (AMD EPYC).", "r²SCAN+rVV10 relaxation, 2 runs (20 atoms): 14 s (12 k-points, 6 steps) and 19 s (48 k-points, 2 steps) on 16 vCPUs (AMD EPYC).", "r²SCAN+rVV10 single point with band energies, 2 runs (20 atoms, 18 k-points): 21 s (bands at 21 k-points) and 25 s (bands at 61 k-points) on 16 vCPUs (AMD EPYC).", "Together these used 25 vCPU-minutes."]}}